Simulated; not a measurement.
{"material": "amorphous Zr₀.₈Er₀.₂O₁.₉ on monolayer MoS₂", "family": "amorphous insulators on monolayer channels", "design": {"channel": "MoS2", "host": "Zr", "guest": "Er", "share": 0.2, "nitrogen": 0}, "what": "one periodic stack of amorphous Zr₀.₈Er₀.₂O₁.₉ and monolayer MoS₂, with two interfaces", "formula": "Er8Mo12Zr32H8O80S24", "method": "A stack is periodic, with one perfect trigonal prismatic sheet of 12 formula units between the two faces of a film of the insulator. The film was melted and quenched alone by the learned potential PET-MAD, with every mass set to 25 u, and four hydrogens on each face, which extra anions balance (two H₂O in an oxide). Restraints kept it within 21 Å, the anions apart, and each hydrogen on an anion near its face. That potential, with D3's dispersion, laid the sheet on the film and set the stack's height. Then r²SCAN+rVV10 relaxed its atoms for up to about eight steps at Γ, and r²SCAN at one other k-point lined up the sheet and the film's middle by the potentials at their atoms. The insulator's edges are medians over 6 cells of the glass alone, which PET-MAD quenched and r²SCAN relaxed. They are from PBE0 with 1/ε∞ of exact exchange, in one snapshot of PET-MAD's zero-point and 300 K vibrations. The sheet is cut from the 2H crystal, as r²SCAN+rVV10 relaxes that. Its edges are the free sheet's in HSE06, each moved as spin–orbit coupling moves r²SCAN's. The code is our DFT code, but for the crystal, the spin–orbit shifts and the glass's ε∞, which are VASP's.", "check_against_measurements": {"summary": "This method failed its check, against 20 barriers for holes by photoemission on MoS₂ and WS₂ of one or more layers. A change of insulator was 1.31 eV off (root mean square), where 0.5 was allowed and predicting no change gives 1.28. The values were 1.0 eV off, and the worst, one each of TiO₂ and ZnO, 2.5 eV. Three changes of channel on silica were 0.95 eV off, against 0.57. Six conduction edges by internal photoemission were from 0.4 eV too low to 1.4 eV too high. These figures are from before hydrogen was tethered to the anions in the melt. The channel's gap, which the barrier for electrons subtracts, is unchecked, as are the density, the permittivity and the bonds.", "properties": {}}, "known_limit": "Where our DFT code holds a lanthanide's 4f shell in the core, it uses pslibrary's PAW files with an added f projector. That projector was set by agreement with VASP, so a repeat in VASP isn't wholly independent.", "caveats": ["The barriers rest on the dipoles of the film's faces, which the potential and the assumed amount of hydrogen set, and the standard errors leave that out. The potential feels no long-range field, and nothing keeps a film unpolarised. So a stack's barriers are for the film's middle, between faces whose own can differ by 2 eV. An insulator that is grown on a sheet may meet it quite differently, and its screening of the sheet's gap isn't included.", "A stack has a gap if r²SCAN gives it over 0.3 eV at its one k-point. The others are averaged in, and the mean is unsound if they are the majority.", "The learned potential treated Er as Y. DFT has Er with its 4f shell in the core, so the edges leave out any 4f levels.", "By our own rule, a cell is partly crystallised if its cations' strongest Bragg peak is over half a perfect crystal's. Glassy ones have 0.15 to 0.4 of it, and some lie between.", "The hybrid's gaps of these glasses can miss those of real films by about 2 eV either way. Silica's is 9.9 eV against a measured 8.9 (Afanas'ev and Stesmans, 2000).", "The quick quench leaves defects in some films, such as molecules of water, or silicon with under four anions."], "against_photoemission": "This very pair wasn't compared. In the check's ZrO₂ on monolayer MoS₂, the barrier for holes is 1.51 eV below one group's measured value. In the check's ZrO₂ on multilayer MoS₂, the barrier for holes is 0.23 eV above one group's measured value. Those two groups' measurements conflict by about 1.7 eV, once the calculated change with thickness is allowed for. This design may miss by another amount.", "this_stack": {"electron_barrier_ev": 2.516, "hole_barrier_ev": 0.988, "r2scan_gap_at_one_k_point_ev": 2.021}, "mean_of_all_stacks": {"electron_barrier_ev": 2.247, "hole_barrier_ev": 1.257, "percent_with_a_gap": 100.0}, "partly_crystallised": false, "strongest_bragg_peak_of_the_cations": 0.392, "closest_pair_across_without_hydrogen": {"atoms": "S–O", "angstrom": 2.93}, "hydrogens_on_no_anion": 0, "oxygens_with_two_or_more_hydrogens": 1, "quench_ps": 14.1, "structure_from_learned_potential": {"lattice_angstrom": [[11.0, 0.0, 0.0], [-5.5, 9.526, 0.0], [0.0, 0.0, 25.066]], "sites_fractional": [["Mo", 0.1788, 0.6763, 0.069], ["S", 0.845, 0.3443, 0.0063], ["S", 0.8448, 0.3427, 0.1303], ["Mo", 0.3442, 0.0101, 0.0681], ["S", 0.0112, 0.6763, 0.0073], ["S", 0.0118, 0.6778, 0.1307], ["Mo", 0.1779, 0.1772, 0.0674], ["S", 0.8454, 0.8433, 0.0056], ["S", 0.8447, 0.8447, 0.1299], ["Mo", 0.3448, 0.51, 0.068], ["S", 0.0124, 0.1782, 0.0053], ["S", 0.0129, 0.1778, 0.1293], ["Mo", 0.5121, 0.8436, 0.0676], ["S", 0.1793, 0.5103, 0.0067], ["S", 0.1786, 0.5094, 0.1305], ["Mo", 0.5119, 0.3436, 0.0678], ["S", 0.1778, 0.0104, 0.006], ["S", 0.1771, 0.0112, 0.1299], ["Mo", 0.6778, 0.6768, 0.0677], ["S", 0.3459, 0.3444, 0.0054], ["S", 0.3443, 0.3422, 0.1298], ["Mo", 0.8458, 0.0112, 0.0672], ["S", 0.5109, 0.6764, 0.0059], ["S", 0.5104, 0.6768, 0.1296], ["Mo", 0.6788, 0.1769, 0.0678], ["S", 0.3447, 0.8434, 0.0063], ["S", 0.3476, 0.8452, 0.1303], ["Mo", 0.8447, 0.5095, 0.0688], ["S", 0.5113, 0.1766, 0.0059], ["S", 0.5109, 0.1764, 0.1296], ["Mo", 0.0113, 0.8439, 0.0682], ["S", 0.6793, 0.5101, 0.0061], ["S", 0.6778, 0.5109, 0.1301], ["Mo", 0.0118, 0.3436, 0.0679], ["S", 0.6781, 0.0107, 0.0054], ["S", 0.6796, 0.0102, 0.1289], ["O", 0.4323, 0.9081, 0.4118], ["O", 0.1242, 0.3841, 0.3506], ["Zr", 0.4493, 0.9807, 0.5861], ["O", 0.6276, 0.0314, 0.2489], ["O", 0.485, 0.2148, 0.7313], ["Er", 0.4025, 0.2394, 0.2515], ["O", 0.7575, 0.9523, 0.7608], ["Zr", 0.8427, 0.7114, 0.3484], ["Zr", 0.7508, 0.6155, 0.4895], ["O", 0.3144, 0.4349, 0.8097], ["O", 0.1815, 0.6266, 0.402], ["Zr", 0.2583, 0.4678, 0.4133], ["O", 0.0431, 0.4129, 0.2577], ["O", 0.2926, 0.0321, 0.6116], ["Zr", 0.3414, 0.69, 0.6732], ["O", 0.6206, 0.3256, 0.2413], ["Zr", 0.1161, 0.9268, 0.2839], ["O", 0.1568, 0.5782, 0.6298], ["O", 0.9298, 0.1954, 0.7116], ["O", 0.9276, 0.8085, 0.7409], ["O", 0.0007, 0.3652, 0.8233], ["O", 0.4307, 0.601, 0.3622], ["O", 0.3837, 0.5497, 0.5632], ["Zr", 0.0298, 0.7047, 0.7185], ["O", 0.4936, 0.0299, 0.6652], ["O", 0.4419, 0.1846, 0.3328], ["Zr", 0.4508, 0.302, 0.4869], ["Zr", 0.8747, 0.1722, 0.7996], ["Er", 0.6753, 0.3912, 0.6936], ["O", 0.1377, 0.9839, 0.358], ["O", 0.6419, 0.7485, 0.2449], ["O", 0.5032, 0.821, 0.7314], ["O", 0.4702, 0.6053, 0.6727], ["O", 0.9002, 0.1075, 0.2387], ["O", 0.4398, 0.3238, 0.6359], ["Zr", 0.3272, 0.0301, 0.6979], ["O", 0.6163, 0.5045, 0.7527], ["O", 0.4883, 0.1732, 0.4305], ["O", 0.9509, 0.776, 0.5327], ["O", 0.2391, 0.813, 0.6965], ["O", 0.7128, 0.5983, 0.6534], ["O", 0.0173, 0.1076, 0.7978], ["Er", 0.0245, 0.6219, 0.5727], ["O", 0.9618, 0.3748, 0.5821], ["O", 0.7335, 0.8151, 0.3594], ["Zr", 0.5854, 0.0736, 0.4649], ["O", 0.7823, 0.2286, 0.4871], ["O", 0.1124, 0.6786, 0.7901], ["Zr", 0.9745, 0.0141, 0.7303], ["O", 0.6699, 0.0664, 0.5875], ["O", 0.5489, 0.8578, 0.3189], ["O", 0.1582, 0.6512, 0.8986], ["Zr", 0.1875, 0.519, 0.8], ["O", 0.6811, 0.5268, 0.3314], ["Zr", 0.5193, 0.7332, 0.5306], ["O", 0.3033, 0.9958, 0.7813], ["O", 0.1831, 0.5087, 0.7217], ["O", 0.0028, 0.7026, 0.3055], ["Zr", 0.2258, 0.1885, 0.6185], ["O", 0.0379, 0.007, 0.5884], ["Zr", 0.1536, 0.9567, 0.5339], ["Zr", 0.755, 0.278, 0.5625], ["O", 0.8018, 0.4862, 0.5458], ["Zr", 0.2593, 0.8369, 0.8348], ["O", 0.3132, 0.9971, 0.2389], ["O", 0.6001, 0.6927, 0.8165], ["O", 0.1679, 0.087, 0.6928], ["O", 0.7038, 0.0106, 0.424], ["O", 0.917, 0.5007, 0.7054], ["O", 0.3191, 0.6839, 0.2603], ["Zr", 0.5667, 0.8588, 0.8091], ["Zr", 0.4538, 0.6149, 0.284], ["O", 0.5548, 0.465, 0.5334], ["O", 0.7786, 0.3098, 0.3726], ["O", 0.4479, 0.797, 0.6068], ["O", 0.2776, 0.8615, 0.3251], ["O", 0.3541, 0.7099, 0.8285], ["O", 0.3692, 0.4234, 0.2624], ["O", 0.6918, 0.1727, 0.7723], ["Zr", 0.5061, 0.4769, 0.8166], ["O", 0.9124, 0.113, 0.3398], ["O", 0.2212, 0.9334, 0.4576], ["O", 0.6472, 0.7308, 0.4677], ["O", 0.4783, 0.8945, 0.5105], ["O", 0.6421, 0.4368, 0.4432], ["Zr", 0.4164, 0.8972, 0.2671], ["Zr", 0.5697, 0.8034, 0.4005], ["O", 0.1396, 0.587, 0.5103], ["Zr", 0.528, 0.5214, 0.6114], ["Er", 0.7006, 0.0505, 0.6788], ["O", 0.7424, 0.0246, 0.8588], ["O", 0.9089, 0.8721, 0.2827], ["O", 0.1663, 0.1342, 0.2658], ["Zr", 0.7708, 0.9546, 0.2899], ["O", 0.0964, 0.3371, 0.4617], ["O", 0.1642, 0.894, 0.889], ["O", 0.3912, 0.6613, 0.461], ["Er", 0.1255, 0.6, 0.3187], ["Zr", 0.006, 0.3838, 0.6656], ["O", 0.4784, 0.9759, 0.8439], ["O", 0.5313, 0.1656, 0.5341], ["O", 0.8122, 0.9094, 0.665], ["Zr", 0.2619, 0.756, 0.4666], ["Zr", 0.5143, 0.1569, 0.8041], ["O", 0.2645, 0.1845, 0.5339], ["Zr", 0.6261, 0.3462, 0.3697], ["Zr", 0.8719, 0.8133, 0.6092], ["Er", 0.6697, 0.7186, 0.7229], ["O", 0.526, 0.3155, 0.8459], ["Zr", 0.0585, 0.2346, 0.2841], ["Er", 0.157, 0.4146, 0.5437], ["O", 0.1404, 0.3092, 0.6251], ["O", 0.9976, 0.7469, 0.639], ["O", 0.2339, 0.8336, 0.5488], ["Er", 0.9034, 0.2302, 0.4105], ["Zr", 0.3219, 0.0127, 0.3836], ["O", 0.3533, 0.3583, 0.4353], ["O", 0.8725, 0.6868, 0.4244], ["O", 0.7702, 0.2805, 0.6511], ["O", 0.6806, 0.724, 0.5696], ["H", 0.0005, 0.4062, 0.2236], ["H", 0.7142, 0.4026, 0.2367], ["H", 0.6723, 0.118, 0.229], ["H", 0.6967, 0.7208, 0.2235], ["H", 0.1351, 0.9608, 0.8803], ["H", 0.0877, 0.6611, 0.9184], ["H", 0.2143, 0.6391, 0.9255], ["H", 0.7115, 0.0517, 0.8903]]}, "structure_after_r2scan": {"lattice_angstrom": [[11.0, 0.0, 0.0], [-5.5, 9.526, 0.0], [0.0, 0.0, 25.066]], "sites_fractional": [["Mo", 0.1559, 0.6201, 0.0673], ["S", 0.8225, 0.2863, 0.0043], ["S", 0.8213, 0.2863, 0.1294], ["Mo", 0.322, 0.9542, 0.0667], ["S", 0.9896, 0.6198, 0.0045], ["S", 0.9885, 0.6197, 0.1292], ["Mo", 0.1553, 0.1202, 0.0677], ["S", 0.8227, 0.7869, 0.0038], ["S", 0.8223, 0.7864, 0.1284], ["Mo", 0.3228, 0.4534, 0.0676], ["S", 0.9901, 0.1208, 0.0044], ["S", 0.9878, 0.1189, 0.1292], ["Mo", 0.4892, 0.7869, 0.0665], ["S", 0.1564, 0.4529, 0.0053], ["S", 0.155, 0.4526, 0.1296], ["Mo", 0.4901, 0.2869, 0.0669], ["S", 0.1553, 0.9556, 0.0054], ["S", 0.1541, 0.9521, 0.1295], ["Mo", 0.6553, 0.6199, 0.0659], ["S", 0.3223, 0.2866, 0.0053], ["S", 0.3242, 0.2866, 0.1303], ["Mo", 0.8226, 0.9536, 0.0662], ["S", 0.4872, 0.6188, 0.0042], ["S", 0.4897, 0.6208, 0.129], ["Mo", 0.6555, 0.1198, 0.0664], ["S", 0.322, 0.7871, 0.0047], ["S", 0.3235, 0.7886, 0.1293], ["Mo", 0.8221, 0.453, 0.0666], ["S", 0.4886, 0.1202, 0.0041], ["S", 0.4894, 0.1198, 0.1288], ["Mo", 0.9889, 0.7867, 0.0665], ["S", 0.6556, 0.4527, 0.004], ["S", 0.6566, 0.4551, 0.1286], ["Mo", 0.9883, 0.286, 0.067], ["S", 0.6554, 0.9533, 0.0039], ["S", 0.6563, 0.9535, 0.1282], ["O", 0.4386, 0.9321, 0.4128], ["O", 0.1039, 0.3835, 0.3616], ["Zr", 0.4621, 0.0003, 0.5851], ["O", 0.6304, 0.0611, 0.239], ["O", 0.4991, 0.2294, 0.7311], ["Er", 0.4075, 0.2657, 0.2567], ["O", 0.7729, 0.9636, 0.7612], ["Zr", 0.8419, 0.7138, 0.3429], ["Zr", 0.7612, 0.6351, 0.4886], ["O", 0.3221, 0.4541, 0.8114], ["O", 0.1743, 0.6497, 0.4068], ["Zr", 0.2464, 0.4915, 0.42], ["O", 0.072, 0.4525, 0.2665], ["O", 0.3049, 0.052, 0.6112], ["Zr", 0.3485, 0.7081, 0.6727], ["O", 0.6081, 0.2983, 0.2287], ["Zr", 0.1221, 0.953, 0.2861], ["O", 0.1627, 0.5958, 0.6301], ["O", 0.9331, 0.2092, 0.7116], ["O", 0.9332, 0.8221, 0.7378], ["O", 0.0028, 0.3768, 0.8226], ["O", 0.3904, 0.63, 0.3585], ["O", 0.3918, 0.5635, 0.5608], ["Zr", 0.0349, 0.7175, 0.7173], ["O", 0.4992, 0.0406, 0.6652], ["O", 0.4508, 0.2044, 0.3338], ["Zr", 0.4516, 0.3287, 0.4877], ["Zr", 0.8842, 0.1827, 0.7993], ["Er", 0.6761, 0.4096, 0.6906], ["O", 0.1462, 0.0151, 0.3592], ["O", 0.651, 0.7947, 0.2354], ["O", 0.526, 0.8475, 0.7264], ["O", 0.4754, 0.6211, 0.6731], ["O", 0.9075, 0.148, 0.2413], ["O", 0.4531, 0.3447, 0.6372], ["Zr", 0.3375, 0.0453, 0.6979], ["O", 0.6195, 0.5217, 0.7497], ["O", 0.4773, 0.1911, 0.4347], ["O", 0.9563, 0.7922, 0.5328], ["O", 0.2476, 0.8286, 0.6987], ["O", 0.7214, 0.6182, 0.6523], ["O", 0.0297, 0.1243, 0.7957], ["Er", 0.0343, 0.6364, 0.5713], ["O", 0.9713, 0.3952, 0.5843], ["O", 0.6787, 0.7634, 0.3459], ["Zr", 0.6013, 0.102, 0.4612], ["O", 0.7969, 0.2271, 0.4931], ["O", 0.1136, 0.6919, 0.7901], ["Zr", 0.9811, 0.0283, 0.728], ["O", 0.6785, 0.0806, 0.5912], ["O", 0.5691, 0.9062, 0.3202], ["O", 0.1655, 0.6248, 0.8895], ["Zr", 0.192, 0.5324, 0.8004], ["O", 0.7194, 0.5121, 0.3257], ["Zr", 0.5263, 0.7528, 0.5302], ["O", 0.3139, 0.0134, 0.7825], ["O", 0.1855, 0.5245, 0.7221], ["O", 0.0198, 0.7312, 0.3053], ["Zr", 0.2365, 0.2072, 0.6205], ["O", 0.0473, 0.0221, 0.5914], ["Zr", 0.1601, 0.975, 0.5361], ["Zr", 0.7631, 0.2919, 0.5639], ["O", 0.8186, 0.5024, 0.5414], ["Zr", 0.268, 0.8505, 0.8328], ["O", 0.314, 0.0254, 0.2403], ["O", 0.6056, 0.7113, 0.8129], ["O", 0.1792, 0.1031, 0.6934], ["O", 0.7093, 0.0075, 0.4288], ["O", 0.9161, 0.5134, 0.7065], ["O", 0.3454, 0.7261, 0.2594], ["Zr", 0.5798, 0.8835, 0.8057], ["Zr", 0.4838, 0.6589, 0.288], ["O", 0.572, 0.4845, 0.5351], ["O", 0.7362, 0.2562, 0.3924], ["O", 0.449, 0.8089, 0.605], ["O", 0.2859, 0.8883, 0.3263], ["O", 0.3649, 0.7321, 0.8195], ["O", 0.4227, 0.4704, 0.2658], ["O", 0.6879, 0.157, 0.7723], ["Zr", 0.5155, 0.4961, 0.8151], ["O", 0.9069, 0.1156, 0.3422], ["O", 0.2194, 0.9481, 0.4587], ["O", 0.6506, 0.741, 0.4669], ["O", 0.4911, 0.9195, 0.5103], ["O", 0.6452, 0.4553, 0.442], ["Zr", 0.4314, 0.9348, 0.268], ["Zr", 0.5689, 0.815, 0.4015], ["O", 0.1626, 0.6055, 0.5124], ["Zr", 0.5351, 0.5416, 0.6109], ["Er", 0.705, 0.0641, 0.6802], ["O", 0.7527, 0.0365, 0.8595], ["O", 0.9103, 0.8924, 0.2843], ["O", 0.1756, 0.1706, 0.2694], ["Zr", 0.7739, 0.9838, 0.2845], ["O", 0.0969, 0.3452, 0.4686], ["O", 0.1689, 0.8751, 0.895], ["O", 0.4027, 0.69, 0.4594], ["Er", 0.1613, 0.647, 0.3218], ["Zr", 0.0085, 0.3998, 0.6672], ["O", 0.4855, 0.991, 0.8461], ["O", 0.5477, 0.1854, 0.5337], ["O", 0.8169, 0.9243, 0.6644], ["Zr", 0.2727, 0.7828, 0.4698], ["Zr", 0.5238, 0.1713, 0.8045], ["O", 0.2708, 0.2054, 0.5354], ["Zr", 0.6296, 0.3486, 0.3751], ["Zr", 0.8768, 0.825, 0.6098], ["Er", 0.6759, 0.737, 0.7221], ["O", 0.5413, 0.3366, 0.8436], ["Zr", 0.0601, 0.2586, 0.2917], ["Er", 0.164, 0.4291, 0.5485], ["O", 0.1486, 0.3249, 0.6276], ["O", 0.0062, 0.7578, 0.6372], ["O", 0.2388, 0.8496, 0.5488], ["Er", 0.9099, 0.2225, 0.4178], ["Zr", 0.323, 0.0316, 0.3868], ["O", 0.3627, 0.4006, 0.4391], ["O", 0.8707, 0.7075, 0.4196], ["O", 0.7725, 0.2965, 0.6519], ["O", 0.6871, 0.7453, 0.5697], ["H", 0.0463, 0.4576, 0.2302], ["H", 0.694, 0.3808, 0.2393], ["H", 0.6596, 0.1594, 0.2302], ["H", 0.7083, 0.7645, 0.2169], ["H", 0.1296, 0.9361, 0.896], ["H", 0.0768, 0.6115, 0.9028], ["H", 0.2212, 0.6328, 0.9207], ["H", 0.7152, 0.0612, 0.8897]]}, "definitions": "The barrier for holes is the channel's valence edge less the insulator's, and that for electrons is the insulator's conduction edge less the channel's. By our own rule, the glass's valence edge passes over one filled level for every 20 anions, which in oxides usually puts it 0.2 to 0.7 eV under the highest, and with nitrogen can put it further. Its conduction edge passes over up to as many empty levels that are spread over fewer than ten atoms.", "run_times": ["r²SCAN and HSE06 on the channel in our DFT code, 2 runs (3 to 12 atoms): 8 to 30 s each on 16 vCPUs (AMD EPYC, Intel Xeon).", "melt, quench and vibrations of the glass with PET-MAD, 6 runs (87 atoms): 1,726 to 1,826 s each on 4 vCPUs (AMD EPYC).", "r²SCAN relaxation of the glass in our DFT code, 6 runs (87 atoms): 86 to 186 s each on 16 vCPUs (AMD EPYC).", "levels of the glass in our DFT code, once with HSE06 and twice with dielectric-dependent PBE0, 6 runs (87 atoms): 162 to 444 s each on 16 vCPUs (AMD EPYC, Intel Xeon).", "melt and quench of the film with PET-MAD, 16 runs (128 atoms): 2,053 to 2,733 s each on 4 vCPUs (AMD EPYC).", "relaxation of the sheet on the film with PET-MAD and D3, 16 runs (164 atoms): 289 to 742 s each on 4 vCPUs (AMD EPYC, Intel Xeon).", "r²SCAN+rVV10 relaxation of the stack in our DFT code, 16 runs (164 atoms): 76 to 183 s each on 16 vCPUs (AMD EPYC, Intel Xeon)."]}